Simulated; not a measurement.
{"formula": "ZnV2O6", "space_group": "C2/m", "property": "point defect", "of": {"defect": "O vacancy", "site": ["O", "4i", 0.3059, 0, 0.4325]}, "method": {"name": "DD-RSH-CAM supercell at one k-point, with the atoms relaxed from where r²SCAN left them after a search in PBEsol, and corrected for its size, with r²SCAN's changes of energy in a larger supercell of 144 atoms", "program": "VASP 6.6.1, with our DFT code for the band gap and the permittivities, and pydefect 0.10.1 for the correction", "known_error": "Seven anion vacancies' levels were 0.2 eV from measured ones on average; those tests had no larger supercell and no relaxation in the hybrid."}, "notes": ["An element's sites are numbered in the order in which the structure lists them.", "The remaining notes are on the crystal's structure and ground state.", "A measured crystal that otherwise matches it is reported with a distortion to a lower symmetry, which the calculated one lacks.", "In our tests on thirteen oxides of pentavalent V, the gap in r²SCAN was from 13% narrower than the measured one to 30% wider, and more often wider."], "caution": "Some of these results are doubtful; see the notes after them.", "values": {"stable_charges": null, "transition_levels": null}, "structure": {"cell": {"a": 9.265, "b": 3.478, "c": 6.632, "beta": 110.34}, "sites": [["Zn", "2a", 0, 0, 0], ["V", "4i", 0.1958, 0, 0.6607], ["O", "4i", 0.0379, 0, 0.7276], ["O", "4i", 0.3059, 0, 0.4325], ["O", "4i", 0.3458, 0, 0.8888]], "relaxed_in": "r²SCAN", "starting_structure": "a calculated one from the Materials Project"}, "ground_state": {"method": "r²SCAN", "program": "our DFT code", "energy_above_hull_meV_per_atom": 4, "magnetic_order": "none"}, "notes_on_the_results": {"notes": ["Charges from +2 to 0 were calculated, in a supercell of 72 atoms whose images lie 9.6 Å apart. There, at one mean-value k-point, away from Γ, VASP relaxed 17 defect structures with PBEsol, and then, with r²SCAN, the best at each charge that the defect held. A relaxation stops, often at its first step in the second functional, once it is predicted to gain under 4 meV more in the first or 8 meV in the second, and that gain is counted. One that runs out of steps may have up to 50 meV left. The size correction (after Kumagai and Oba) uses a static permittivity of 10 to 27 by axis. Each of three sites of O had its own search through the charges. The numbers here are for the site O2, on which the defect costs least in r²SCAN, to within 0.1 eV, in mid-gap.", "VASP then relaxed the perfect cell and three of the defect's structures in DD-RSH-CAM, on the same lattice. The perfect cell's atoms moved by up to 0.09 Å, which gained 1.26 eV, and the defect's structures were given the same moves beforehand. The valence-band top is the perfect cell's highest level, moved by r²SCAN's step from its k-point to the true top. The gap of 5.21 eV is DD-RSH-CAM's by our DFT code on r²SCAN's structure, plus the 0.34 eV by which relaxing widened it at the cell's k-point. DD-RSH-CAM's share of exact exchange falls from 100% at short range to 19% at long range, which is the inverse of the crystal's electronic permittivity, and is half way between at 0.3 Å. Where a band edge is made of d levels whose shell isn't full, DD-RSH-CAM's gap can be far too wide: by 1 to 3 eV in the monoxides from MnO to NiO (Liu et al., 2020, J. Phys.: Condens. Matter 32, 015502). In our tests it is 0.7 eV too wide in TiO₂, whose shell is empty, and in LiCoO₂, whose cobalt has no moment, it is 6.5 eV where HSE06 gives 4.2.", "With r²SCAN, VASP also relaxed the states that are stable or nearly so in a larger supercell, of 144 atoms whose images lie 12.6 Å apart, and corrected them likewise. That changed their energies by −0.01 eV at +2 and −0.04 eV at +1. DD-RSH-CAM wasn't run in that cell, and its energies at those charges are given the same changes.", "Its levels in DD-RSH-CAM aren't settled, since not every run finished soundly.", "Counting from the valence-band top, the study from r²SCAN's energies, in HSE06's gap of 3.8 eV, has (+2/+1) at 2.21 eV; (+1/0) not settled. That puts (+2/+1) 1.60 eV below HSE06's conduction-band bottom.", "These further numbers aren't settled. By DD-RSH-CAM's own states, at +2 and +1, (+2/+1) lies 2.01 eV above the valence-band top."]}, "run_times": {"this_property": ["Our DFT code, r²SCAN DFPT permittivity and Born charges with their ground state (9 atoms, 144 k-points, further k-points of its own for the field's response): 7 s on 16 vCPUs (AMD EPYC).", "Our DFT code, RPA@r²SCAN dielectric matrix at one q-point with its ground state (9 atoms, 9 k-points, 899 empty bands, 150 eV screening cutoff): 14 s on 16 vCPUs (AMD EPYC).", "Our DFT code, DD-RSH-CAM single point (9 atoms, 108 k-points): 35 s on 16 vCPUs (AMD EPYC).", "Our DFT code, DD-RSH-CAM's screened stand-in single point with band energies (9 atoms, 108 k-points, bands at 6 k-points): 62 s on 16 vCPUs (AMD EPYC).", "Our DFT code, r²SCAN single point (9 atoms, 108 k-points): 6 s on 4 vCPUs (AMD EPYC).", "Our DFT code, HSE06 single point with band energies (9 atoms, 108 k-points, bands at 6 k-points): 59 s on 16 vCPUs (AMD EPYC).", "Our DFT code, r²SCAN single point with band energies (9 atoms, 240 k-points, bands at 4 k-points): 9 s on 4 vCPUs (AMD EPYC).", "Our DFT code, r²SCAN DFPT Γ-point phonons, permittivity and Born charges with their ground state (9 atoms, 144 k-points, further k-points of its own for the field's response): 16 s on 16 vCPUs (AMD EPYC).", "pydefect, finite-size charge corrections, 23 runs: 1 to 3 s each on 4 vCPUs, summing to 50 s.", "Its runs, timed or not, include those on the perfect crystal, and the semilocal search for the defect's structures."]}}